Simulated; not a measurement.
{"series": "Rh(EtCp)(cod)* + H* → Rh(cod)* + EtCpH* (EtCpH is 1-ethylcyclopentadiene, C7H10) (EtCp is ethylcyclopentadienyl, C7H9) (cod is 1,5-cyclooctadiene, C8H12) on Rh(211)", "what_changes": "the layer that covers the face", "about": "These values are gathered from the members' own records, and the series may have further members that aren't given here. A pair of members is compared in the methods that have both. The methods disagree on it if two put it in opposite orders, each by more than any stated margin, and it's otherwise too close to tell if one is within that margin. Signs are counted likewise. A percentage is null where the mean size is within the margin. Agreement between methods doesn't show that they're right.", "quantities": [{"quantity": "the top above the reactants, in eV", "methods_and_checks": ["Plane-wave PAW DFT. rev-vdW-DF2 made the structures and vibrations, from starts that learned potentials proposed, and r²SCAN+rVV10, optB88-vdW and RPBE are single points on those structures. optB88-vdW is close kin to rev-vdW-DF2, so their agreement shows little. RPBE has no dispersion, so it binds large fragments too weakly, to the slab and to each other. A star marks what is adsorbed. Energies are electronic, with no zero-point energy unless they say so. PET-MAD ran with D3 dispersion. A covered cell keeps its whole layer, and no barrier to getting through that is counted. Against 15 barriers of small molecules on Ru, Rh, Ir and NiAl, derived from measurements (three are those of functionals that match molecular beams, one of them RPBE), the mean absolute error was 0.41 eV (46% of the mean size) in rev-vdW-DF2, 0.50 (55%) in r²SCAN+rVV10, 0.35 (39%) in optB88-vdW and 0.16 (18%) in RPBE. On average rev-vdW-DF2 put the 7 from the gas 0.56 eV (77%) too low, the 5 splittings on the surface 0.29 eV (31%) too low and the 3 recombinations 0.28 eV (22%) too high. In rev-vdW-DF2, 29 differences between them of over 0.2 eV (0.87 on average) were 58% off, and 86% had the right sign. So rev-vdW-DF2 missed our pass mark (0.2 eV and 25%, with differences under 50% off and 85% right in sign). RPBE met it. Trends between faces are barely tested. No measured case had a halogen, a precursor or a large ligand, or was on Mo or a silicide. That check is of clean faces. Among spectators only two values were checked, water's binding among O on Ru and CO's barrier to burning among O on Rh (with 0.44 of a layer, against the measured 0.5), and the mean absolute error was 0.18 eV (20% of the mean size) in rev-vdW-DF2, 0.33 (37%) in r²SCAN+rVV10, 0.18 (21%) in optB88-vdW and 0.27 (30%) in RPBE. These are too few for a pass."], "members": [{"member": "none", "rev-vdW-DF2": 1.08, "r²SCAN+rVV10": 1.16, "optB88-vdW": 1.1, "RPBE": 1.04}, {"member": "H*, 20 in the cell, or 11.2 a nm²", "note": "On the lowest proposed path DFT couldn't converge this step's saddle, so the barrier is only an estimate, which may be too high or too low. Its own record lists doubts.", "rev-vdW-DF2": 1.43, "r²SCAN+rVV10": 1.64, "optB88-vdW": 1.36, "RPBE": 0.83}], "agreement": {"margin": 0.05, "all methods but RPBE": {"on_each_member's_sign": {"agree": 2, "disagree": 0}, "on_each_pair's_order": {"agree": 1, "disagree": 0}}, "all methods": {"on_each_member's_sign": {"agree": 2, "disagree": 0}, "on_each_pair's_order": {"agree": 0, "disagree": 1}}, "r²SCAN+rVV10 against rev-vdW-DF2": {"on_each_member's_sign": {"agree": 2, "disagree": 0}, "on_each_pair's_order": {"agree": 1, "disagree": 0}, "mean_difference": 0.145, "mean_absolute_difference_as_percent_of_the_mean_size": 11.6, "mean_absolute_difference_in_changes_between_members_as_percent_of_their_mean_size": 37.1}, "optB88-vdW against rev-vdW-DF2": {"on_each_member's_sign": {"agree": 2, "disagree": 0}, "on_each_pair's_order": {"agree": 1, "disagree": 0}, "mean_difference": -0.025, "mean_absolute_difference_as_percent_of_the_mean_size": 3.6, "mean_absolute_difference_in_changes_between_members_as_percent_of_their_mean_size": 25.7}, "RPBE against rev-vdW-DF2": {"on_each_member's_sign": {"agree": 2, "disagree": 0}, "on_each_pair's_order": {"agree": 0, "disagree": 1}, "mean_difference": -0.32, "mean_absolute_difference_as_percent_of_the_mean_size": 25.5, "mean_absolute_difference_in_changes_between_members_as_percent_of_their_mean_size": 160.0}}}]}